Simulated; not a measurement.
{"formula": "RbBeVSe3", "space_group": "Cmcm", "property": "relaxed structure and formation energy", "method": {"name": "r²SCAN", "program": "dft", "known_error": "On compounds other than oxides and halides in our tests, it missed measured formation enthalpies by 0.06 eV per atom and volumes by 1.6% on average. Its competing phases and elements may have used any of our builds. Put on one zero, their energies agreed within 0.13 meV per atom in nine of ten, but about one magnetic run in fifty ended in another state."}, "notes": ["A learned potential took the relaxation's first steps, and DFT finished it. No distortion of lower symmetry was looked for, except any that an order of spins or orbitals brings, so the crystal may be unstable against one.", "The hull is built from a list of measured and predicted phases of these elements, in the same method. Most of those were relaxed by a learned potential and then loosely by DFT, which in a few left the potential's cell as it was.", "In our tests the cohesive energies of 22 transition metals missed by 0.4 eV per atom on average, and a compound carries its elements' errors in proportion.", "A label such as Se1 counts that element's sites, in the structure's order.", "The formation energy is relative to bcc Rb, hcp Be, bcc V and trigonal Se.", "Our list of phases has no other structure of this formula, so none was compared.", "Its gap is called direct or indirect in the zone of the magnetic cell, which is twice as large as the crystal's primitive cell and folds its bands.", "r²SCAN can choose the wrong magnetic order, or give one to a crystal that really has none."], "caution": "Some of these results are doubtful; see the notes after them.", "values": {"formation_energy_eV_per_atom": -1.101, "energy_above_hull_meV_per_atom": 18, "cohesive_energy_eV_per_atom": 3.9, "band_gap_eV": 0.36, "gap_is_direct": false, "least_direct_gap_eV": 0.39, "density_g_per_cm3": 4.46, "volume_Å3_per_atom": 23.75, "magnetic_order": "antiferromagnetic", "kind_of_order_is_decided_in_this_method": true, "net_moment_μB_per_formula_unit": 0.0, "dimensions_of_bonding": 3, "is_polar": false, "nearest_neighbours_Å": {"Be–Se": 2.23, "V–Se": 2.58, "Rb–Se": 3.43}, "neighbours": {"Rb": "8 Se (2 at 3.43, 4 at 3.49 and 2 at 3.71 Å) and 2 Rb at 3.72 Å", "Be": "4 Se (2 at 2.23 and 2 at 2.29 Å) [BeSe₄ tetrahedron, angles 108 to 117°]", "V": "6 Se (4 at 2.58 and 2 at 2.64 Å) [VSe₆ octahedron]", "Se1": "2 Be at 2.29 Å (109° apart), 2 V at 2.64 Å and 2 Rb at 3.43 Å", "Se2": "1 Be at 2.23 Å, 2 V at 2.58 Å and 3 Rb (2 at 3.49 and 1 at 3.71 Å)"}, "shortest_distances_of_other_pairs_Å": {"Be–V": 3.16, "Be–Be": 3.72, "V–V": 3.72, "Rb–Be": 3.9}, "lowest_mixture_of_other_formulas": [{"formula": "Rb3VSe4", "space_group": "Pnma", "share_of_atoms": 0.444, "formation_energy_eV_per_atom": -1.284, "structure_is_from": "Alexandria"}, {"formula": "BeSe", "space_group": "F-43m", "share_of_atoms": 0.333, "formation_energy_eV_per_atom": -0.939, "structure_is_from": "the Materials Project"}, {"formula": "VSe", "space_group": "P6_3/mmc", "share_of_atoms": 0.222, "formation_energy_eV_per_atom": -1.059, "structure_is_from": "the Materials Project"}], "energy_above_that_mixture_meV_per_atom": 18}, "structure": {"cell": {"a": 3.719, "b": 15.285, "c": 10.026}, "sites": [["Rb", "4c", 0, 0.2581, 0.25], ["Be", "4c", 0, 0.5338, 0.25], ["V", "4a", 0, 0, 0], ["Se", "4c", 0, 0.9464, 0.25], ["Se", "8f", 0, 0.3895, 0.5606]], "relaxed_in": "r²SCAN", "before_relaxation": {"source": "a calculated one from the Open Quantum Materials Database", "space_group": "Cmcm", "cell": {"a": 3.741, "b": 15.471, "c": 9.936}, "sites": [["Rb", "4c", 0, 0.2546, 0.25], ["Be", "4c", 0, 0.5303, 0.25], ["V", "4a", 0, 0, 0], ["Se", "4c", 0, 0.9431, 0.25], ["Se", "8f", 0, 0.3918, 0.5605]]}}, "notes_on_the_results": {"notes": ["Through its 4 Se, Be shares edges with 4 V, and corners with 2 Be (Be–Se–Be 109°). Through its 6 Se, V shares edges with 4 Be and 2 V, and corners with 2 V (V–Se–V 144°). That count leaves out Rb.", "Without a U, the gap in r²SCAN of a compound with moments on an open d shell can be several times too narrow."]}, "run_times": {"relaxation_and_ground_state": ["The learned potential PET-OMat, first guess at the structure, which DFT may not use (12 atoms): 9 s on 4 vCPUs (AMD EPYC).", "r²SCAN single point, 2 runs (12 atoms): 26 s (180 k-points, light settings) and 37 s (48 k-points, spin-polarised) on 4 vCPUs (Intel Xeon).", "r²SCAN single point, 13 runs (spin-polarised): from 16 s (12 atoms, 180 k-points, light settings) to 1.8 min (48 atoms, 48 k-points, light settings) on 16 vCPUs, summing to 8.3 min.", "r²SCAN relaxation, 3 runs (spin-polarised): from 34 s (12 atoms, 144 k-points, 6 steps) to 52 s (12 atoms, 320 k-points, 5 steps) on 16 vCPUs (Intel Xeon), summing to 2.1 min.", "r²SCAN single point with band energies, 3 runs (24 atoms, 160 k-points, spin-polarised): from 22 s (bands at 8 k-points) to 68 s (bands at 17 k-points) on 16 vCPUs, summing to 2.2 min.", "Together these used 3.4 vCPU-hours."]}}